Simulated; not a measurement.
{"formula": "BiScIn2S6", "space_group": "P2_1/m", "property": "refractive index and optical absorption", "method": {"name": "r²SCAN with spin–orbit coupling, by independent particles, with the shift that would give HSE06's gap without the coupling, and without excitons, local fields or phonons", "program": "dft", "known_error": "In our tests it missed 15 measured gaps of compounds of Tl, Pb or Bi by 0.4 eV on average, mostly too low, and eight refractive indices were 4% too high."}, "notes": ["Each transition is smeared by 0.1 eV, which limits how well an onset is placed.", "Local fields would lower the index and the absorption most for light polarised perpendicular to its layers. In our tests on four layered semiconductors, that index less the one within the layers was 0.2 to 0.6 too high, so a large birefringence may be half the real one, and a small one many times too small or of the wrong sign.", "The remaining notes are on the crystal's structure and ground state.", "Without spin–orbit coupling, the gap in r²SCAN+rVV10 of a compound of Pb, Bi or Po can be far wider than the real one, as it is in PbTe and Bi₂Te₃.", "With spin–orbit coupling a gap in r²SCAN+rVV10 is usually too narrow, so it needn't be nearer the real one than the gap without."], "caution": "The crystal's structure or ground state is in some doubt; see the notes after the results.", "values": {"refractive_index_at_long_wavelengths": 2.74, "electronic_permittivity": 7.49, "refractive_index_at_589_nm": 3.08, "refractive_index_at_589_nm_by_polarisation": {"at 39° from c": 2.94, "at 13° from a": 3.15, "along b": 3.17}, "birefringence_at_long_wavelengths": 0.152, "birefringence_at_589_nm": 0.228, "abbe_number": null, "onset_of_direct_absorption_at_1_per_μm_eV": 2.41, "onset_above_band_gap_eV": 0.19, "onset_of_direct_absorption_at_10_per_μm_eV": 2.69, "direct_absorption_at_589_nm_per_μm": 0, "efficiency_of_an_ideal_solar_cell_0.5_μm_thick_by_direct_absorption_percent": 13.1}, "structure": {"cell": {"a": 11.284, "b": 3.818, "c": 12.759, "beta": 115.91}, "sites": [["Bi", "2e", 0.2114, 0.25, 0.1094], ["Sc", "2e", 0.1802, 0.25, 0.6107], ["In", "2e", 0.5974, 0.25, 0.1416], ["In", "2e", 0.9804, 0.25, 0.752], ["S", "2e", 0.0183, 0.25, 0.3935], ["S", "2e", 0.2332, 0.25, 0.8258], ["S", "2e", 0.5734, 0.25, 0.9182], ["S", "2e", 0.6722, 0.25, 0.3698], ["S", "2e", 0.7435, 0.25, 0.7293], ["S", "2e", 0.9682, 0.25, 0.0921]], "relaxed_in": "r²SCAN+rVV10", "starting_structure": "a calculated one from the Open Quantum Materials Database"}, "ground_state": {"method": "r²SCAN+rVV10", "program": "dft", "energy_above_hull_meV_per_atom": 76, "magnetic_order": "none"}, "notes_on_the_results": {"notes": ["Every transition is moved up by 0.47 eV, which without the coupling would make the least direct gap 2.71 eV, as in HSE06. The coupling narrows r²SCAN's least direct gap by 0.35 eV, to 1.89 eV, which the shift makes 2.36 eV. It narrows r²SCAN's band gap by 0.26 eV, and the same change turns the 2.48 eV in HSE06 into 2.22 eV.", "Some polarisation reaches 1 per μm at 2.38 eV, and at 2.49 eV all of them do, a spread of 0.11 eV. The first polarisation lies at 18° from a and the last at 39° from c, 85° apart.", "Up to 9 eV, the mean ε₂, smoothed by 0.1 eV, has peaks of 11 at 5.0 eV and 6.7 at 6.9 eV.", "The mean index rises by 0.5128 from 656 to 486 nm, for an Abbe number of 4.1, which doesn't count, since the crystal absorbs at or near those wavelengths.", "Sunlight (AM1.5G) offers 10.3 mA/cm² above the band gap of 2.22 eV, of which a film 500 nm thick on a mirror, with no reflection at its front, absorbs 7.4 by direct transitions. With only the radiative loss of a perfect absorber with that gap, a film's efficiency would be 13.1%.", "Without the coupling, by the same functional and shift, absorption would reach 1 per μm at 2.73 eV, which is 0.25 eV above its band gap of 2.48 eV; the index at 589 nm would be 2.96; a film's efficiency would be 7.4%.", "The remaining notes are on the crystal's structure and ground state.", "The crystal's relaxation moved far from the starting structure."]}, "run_times": {"this_property": ["r²SCAN single point (20 atoms, 18 k-points): 14 s on 4 vCPUs (AMD EPYC).", "r²SCAN single point (20 atoms, 84 k-points): 8 s on 16 vCPUs (AMD EPYC).", "r²SCAN single point with band energies, 3 runs (20 atoms, 18 k-points): from 12 s (bands at 38 k-points) to 23 s (bands at 100 k-points) on 16 vCPUs (AMD EPYC), summing to 49 s.", "r²SCAN single point with band energies (20 atoms, 18 k-points, bands at 15 k-points): 22 s on 4 vCPUs (AMD EPYC).", "HSE06 single point with band energies (20 atoms, 18 k-points, bands at 13 k-points): 42 s on 16 vCPUs (AMD EPYC).", "r²SCAN+SOC single point with band energies (20 atoms, 18 k-points, with a search for the band edges over many further k-points): 23 s on 16 vCPUs (AMD EPYC).", "r²SCAN+SOC single point with independent-particle optics (20 atoms, 70 k-points, 560-point k-mesh for the optics, 378 bands): 11 min on 16 vCPUs (AMD EPYC).", "r²SCAN single point with independent-particle optics (20 atoms, 70 k-points, 560-point k-mesh for the optics, 189 bands): 93 s on 16 vCPUs (AMD EPYC).", "r²SCAN single point with independent-particle optics (20 atoms, 40 k-points, 20-point k-mesh for the optics, 189 bands, k·p interpolation between the k-points): 1.8 min on 4 vCPUs (AMD EPYC).", "Together these used 4.0 vCPU-hours."]}}